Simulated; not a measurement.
{"formula": "Mg2ZnN2", "space_group": "I4/mmm", "property": "shifts of the vibrations at Γ with pressure", "method": {"name": "harmonic modes at Γ, from force constants by perturbation theory in r²SCAN, in cells with 2% less and more volume, with the shape and atoms relaxed", "program": "The DFT code, with our own scripts for the modes and their slopes", "known_error": "In our tests on 14 insulators without moments, half of 62 measured slopes, all under 10 cm⁻¹ per GPa, were met within 0.4, and nine in ten within 1.1."}, "notes": ["A Grüneisen parameter is −d ln ν/d ln V, and a slope is that times the frequency over the bulk modulus, both at zero pressure and 0 K.", "In our tests, two codes' Grüneisen parameters differed by up to 0.15 for lines above 170 cm⁻¹, and mostly by up to 0.4 for those from 90 to 150, and none under 90 was compared. For a line near 90 cm⁻¹ that pressure softens fast, they were −5.9 and −4.4.", "Polar modes are taken at their transverse frequencies."], "structure": {"cell": {"a": 3.128, "c": 12.132}, "sites": [["Mg", "4e", 0, 0, 0.3277], ["Zn", "2a", 0, 0, 0], ["N", "4e", 0, 0, 0.1504]], "relaxed_in": "r²SCAN", "starting_structure": "a calculated one, made by putting other elements into a structure from the Materials Project or the Crystallography Open Database and relaxing it with the learned potential PET-OMat"}, "values": {"highest_mode_slope_cm-1_per_GPa": 4.4, "highest_mode_gruneisen_parameter": 0.71, "least_gruneisen_parameter_of_modes_from_50_cm-1": 0.1, "modes": [{"frequency_cm-1": 165, "symmetry": "Eu", "allowed_in": "infrared", "gruneisen_parameter": 0.2, "slope_cm-1_per_GPa": 0.2, "kinetic_energy_and_motion": "Zn 53%, Mg 36%"}, {"frequency_cm-1": 231, "symmetry": "Eg", "allowed_in": "Raman", "gruneisen_parameter": 0.1, "slope_cm-1_per_GPa": 0.2, "kinetic_energy_and_motion": "Mg 61%, N 39%"}, {"frequency_cm-1": 356, "symmetry": "A1g", "allowed_in": "Raman", "gruneisen_parameter": 0.98, "slope_cm-1_per_GPa": 3.0, "kinetic_energy_and_motion": "Mg 100%"}, {"frequency_cm-1": 357, "symmetry": "Eg", "allowed_in": "Raman", "gruneisen_parameter": 3.14, "slope_cm-1_per_GPa": 9.5, "kinetic_energy_and_motion": "N 61%, Mg 39%; turns ZnN₂ groups"}, {"frequency_cm-1": 360, "symmetry": "Eu", "allowed_in": "infrared", "gruneisen_parameter": 2.91, "slope_cm-1_per_GPa": 8.9, "kinetic_energy_and_motion": "N 69%, Mg 30%; stretches Mg–N"}, {"frequency_cm-1": 366, "symmetry": "A2u", "allowed_in": "infrared", "gruneisen_parameter": 0.72, "slope_cm-1_per_GPa": 2.2, "kinetic_energy_and_motion": "Mg 64%, Zn 32%"}, {"frequency_cm-1": 701, "symmetry": "A2u", "allowed_in": "infrared", "gruneisen_parameter": 0.82, "slope_cm-1_per_GPa": 4.9, "kinetic_energy_and_motion": "N 77%, Zn 22%; stretches Zn–N antisymmetrically"}, {"frequency_cm-1": 739, "symmetry": "A1g", "allowed_in": "Raman", "gruneisen_parameter": 0.71, "slope_cm-1_per_GPa": 4.4, "kinetic_energy_and_motion": "N 100%; stretches Zn–N symmetrically"}], "bulk_modulus_GPa": 118, "percent_change_of_axes_for_1_percent_of_volume": {"a": 0.39, "c": 0.21}}, "ground_state": {"method": "r²SCAN", "program": "dft", "energy_above_hull_meV_per_atom": 62, "magnetic_order": "none"}, "notes_on_the_results": {"notes": ["A separate calculation of its harmonic spectrum, by frozen waves, found no imaginary mode at its own wavevectors.", "The remaining notes are on the crystal's structure and ground state.", "The crystal lies 62 meV per atom above another structure of this formula, one from our own calculations in space group I4/mmm too but with its atoms arranged differently.", "At its size, the gap in r²SCAN is typically 20 to 40% too narrow, by our tests, and can be under half the real one."]}, "run_times": {"this_property": ["r²SCAN relaxation in a fixed cell, 3 runs (5 atoms, 675 k-points): from 5 s (1 step) to 14 s (4 steps) on 4 vCPUs, summing to 24 s.", "r²SCAN relaxation in a fixed cell, 2 runs (5 atoms, 675 k-points, 2 steps): 7 to 8 s each on 4 vCPUs (AMD EPYC).", "r²SCAN DFPT Γ-point phonons with their ground state, 3 runs (5 atoms, 400 k-points): 9 to 11 s each on 16 vCPUs (AMD EPYC), summing to 30 s.", "Together these used 11 vCPU-minutes."]}}